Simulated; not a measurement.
{"formula": "Cd4ZnS5", "space_group": "R3m", "property": "point defect", "of": {"defect": "Li on Zn's site"}, "method": {"name": "HSE06 supercell at one k-point, with the atoms held where r²SCAN left them after a search in PBEsol, and corrected for its size", "program": "VASP 6.6.1, with our DFT code for the band gap and the permittivities, and pydefect 0.10.1 for the correction", "known_error": "Only two deep acceptors' levels were checked, which were 0.06 and 0.13 eV deeper than measured; it binds localised holes less deeply than our study in r²SCAN, by up to 2 eV in the widest gaps."}, "notes": ["Charges from +1 to −1 were calculated, in a supercell of 70 atoms whose images lie 10.8 Å apart. There, at one mean-value k-point, away from Γ, VASP relaxed ten defect structures with PBEsol, and then, with r²SCAN, the best at each charge that the defect held. A relaxation stops, often at its first step in the second functional, once it is predicted to gain under 4 meV more in the first or 8 meV in the second, and that gain is counted. One that runs out of steps may have up to 50 meV left. The size correction (after Kumagai and Oba) uses a static permittivity of 8.9 to 9.4 by axis.", "This Li has no valence electron left to give once the defect's charge is −1, so at +1 the further holes are on the host's atoms. Only the nearest neighbours are listed, so longer bonds may be left out.", "The remaining notes are on the crystal's structure and ground state.", "The gap in r²SCAN is typically 20 to 30% too narrow, by our tests."], "caution": "Some of these results are doubtful; see the notes after them.", "values": {"host_band_gap_eV": 2.2, "stable_charges": [1, -1], "further_charges_may_be_stable": true, "transition_levels": [{"charges": "+1/-1", "above_valence_band_eV": 0.4, "below_conduction_band_eV": 1.8}]}, "structure": {"cell": {"a": 4.078, "c": 50.371}, "sites": [["Cd", "3a", 0, 0, 0], ["Cd", "3a", 0, 0, 0.1963], ["Cd", "3a", 0, 0, 0.4019], ["Cd", "3a", 0, 0, 0.5981], ["Zn", "3a", 0, 0, 0.7988], ["S", "3a", 0, 0, 0.0503], ["S", "3a", 0, 0, 0.2465], ["S", "3a", 0, 0, 0.4524], ["S", "3a", 0, 0, 0.6484], ["S", "3a", 0, 0, 0.8449]], "relaxed_in": "r²SCAN", "starting_structure": "a calculated one from the Alexandria database"}, "ground_state": {"method": "r²SCAN", "program": "our DFT code", "energy_above_hull_meV_per_atom": 24, "magnetic_order": "none"}, "notes_on_the_results": {"notes": ["VASP then ran HSE06 on three of the defect's structures and on the perfect cell, with the atoms held. Those are the states that were stable in r²SCAN or might become so, and the hybrid hasn't tested any other charge. The valence-band top is the perfect cell's highest level, moved by r²SCAN's step from its k-point to the true top, and the gap of 2.2 eV is HSE06's by our DFT code.", "As the Fermi level rises through the gap, the defect's charge goes from +1 to −1. (+1/−1) lies 0.40 eV above the valence-band top and 1.80 eV below the conduction-band bottom. It takes more than one electron at once (negative U), and there the charge 0 lies 0.26 eV higher by a hydrogen-like estimate.", "Counting from the valence-band top, the study from r²SCAN's energies, in the same gap, has (+1/0) at 0.16 eV; (0/−1) at 0.36 eV. That study's energy at a charge of 0 isn't plain r²SCAN's, whose self-interaction tends to spread a carrier. The trapped hole's energy is taken from its orbital, as calculated in the same structure without that carrier.", "At a charge of −1, it has 4 S at 2.41 to 2.58 Å, where Zn had 4 S at 2.33 to 2.44 Å. At a charge of +1, it has 4 S at 2.36 to 2.71 Å, where Zn had 4 S at 2.33 to 2.44 Å, and lies 0.5 Å off the site, and one S atom has moved 1.2 Å off its site, and two S have formed a bond of 2.12 Å.", "With self-interaction taken out, the study in r²SCAN traps a hole 0.36 eV from the valence-band top, at a charge of 0. Methods can differ by half an eV or more on such a carrier, even on one structure.", "A charge of 0 came out stable in r²SCAN, and here its energy is only an estimate, so the level that skips it may be false."]}, "run_times": {"this_property": ["Our DFT code, r²SCAN single point (10 atoms, 49 k-points): 5 s on 4 vCPUs (AMD EPYC 9R45).", "Our DFT code, HSE06 single point (10 atoms, 49 k-points): 45 s on 16 vCPUs (AMD EPYC).", "Our DFT code, r²SCAN single point with band energies (10 atoms, 100 k-points, bands at 4 k-points): 14 s on 4 vCPUs (Intel Xeon 6975P-C).", "Our DFT code, r²SCAN DFPT Γ-point phonons, permittivity and Born charges with their ground state (10 atoms, 100 k-points, further k-points of its own for the field's response): 55 s on 16 vCPUs (AMD EPYC).", "pydefect, finite-size charge corrections, 18 runs: 2 to 3 s each on 4 vCPUs, summing to 42 s.", "Its runs, timed or not, include those on the perfect crystal, and the semilocal search for the defect's structures."]}}